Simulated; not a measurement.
{"title": "On β-ZrF₄(100) with one added ZrF₄ unit, one Zr atom takes 1 py", "sort": "ligand addition", "process": "A model of a step in thermal atomic layer etching. Materials and reagents are varied systematically, so this pair needn't be a known or workable etch.", "surface": "β-ZrF₄(100) with one added ZrF₄ unit. The reacting atom is the added Zr. As prepared it has 6 F as neighbours, of which 2 F are terminal. But the starting surface here is a rebuilt form that a search found, 0.06 eV below the prepared one in r²SCAN+rVV10, in which the Zr atom has 6 F as neighbours.", "notation": "Each energy is that of its equation's right side less the left, so it's negative where energy is released. What isn't in square brackets is a gas. py is pyridine.", "series": [{"series": "On fluorides and fluorinated surfaces, a metal atom takes 1 py", "what_changes": "the surface", "here": "β-ZrF₄(100) with one added ZrF₄ unit"}, {"series": "On surfaces of ZrF₄, a metal atom takes 1 py", "what_changes": "the face or the site", "here": "β-ZrF₄(100) with one added ZrF₄ unit"}, {"series": "On β-ZrF₄(100) with one added ZrF₄ unit, one Zr atom takes 1 of a neutral base", "what_changes": "the ligand", "here": "py"}, {"series": "On β-ZrF₄(100) with one added ZrF₄ unit, one Zr atom takes one py after another", "what_changes": "their number", "here": 1}], "method": {"slab": "The slab was cut from the crystal, at r²SCAN+rVV10's lattice, as a stoichiometric and nonpolar one whose ending the learned potential PET-MAD chose. Both its sides were relaxed in r²SCAN+rVV10 before its lowest atoms were held. One formula unit was then put on top, in the lowest place that the potential found, as a model of a rough surface. A search with that potential then led to a lower form of its top, which DFT confirmed and relaxed. For this record DFT relaxed all but the 54 held atoms of the slab's 165 (Zr₃₃F₁₃₂), in a periodic cell of 12.59 by 12.59 Å at 75° (1.54 nm²) that is 35 Å high.", "dft": "Plane-wave PAW DFT in our DFT code, with a cutoff of 570 eV (around which the plane waves fade out), the Γ point alone, Gaussian smearing of 0.02 eV and a dipole correction. Each gas is one molecule in a box, at the same cutoff. Structures were converged on r²SCAN+rVV10's own forces, to 0.03 eV/Å unless a doubt says otherwise, by our optimiser, in which a learned potential only chooses the next point. Each energy is then a single point with a search for lower electronic states, magnetic ones included. The values in HSE06-D3(BJ), rev-vdW-DF2, RPBE and ωB97M-V are such single points on r²SCAN+rVV10's structures, and not those methods' own minima or saddles. RPBE has no dispersion term, so can put a state that dispersion binds, as it does a large adsorbed molecule, far too high.", "search": "Each changed surface was searched with the potential PET-MAD-S 1.6, learned from r²SCAN without spin, with D3(BJ) added, in 288 to 480 relaxations from random starts, short hot dynamics, ligands placed anew and hops of anions. Only forms in which every ligand is whole and bonded to the reacting atom, and no other metal atom has moved by over 1.6 Å, were counted. Those counts include a deeper search, from new starts and with more moves of anions, for the surface without its Zr atom and 4 F. The vacancy was also searched without the limit on moves, which gained 0.1 eV at most. More starts were then made from these states' forms and their relatives' (with other ligands, or more or fewer, on this slab or a like one), and most were first relaxed and ranked with a second learned potential. Such a start led DFT to the given form of [the starting surface]. This record's counts and times leave out that ranking, and the starts that weren't kept. Molecules' shapes and spins were searched with the learned potential OrbMol-v2. DFT relaxed the lowest one or few of each, and its own lowest is given. A lower form may exist.", "crystal": "The bulk crystal is ZrF₄ in the space group C2/c, relaxed in r²SCAN+rVV10, with a 3×3×4 mesh of k-points."}, "known_errors": ["This sort of step hasn't been checked against measurements on surfaces.", "A search with twice the effort and another seed led DFT to a form of one of the changed surfaces over 0.1 eV lower in 11 of 46 repeated cases (by up to 1.33 eV). Those repeats were made without any deeper search. On halides, slabs with 1.5 to 2.1 times the atoms changed 12 cases' energies by 0.076 eV on average (2.1% of their mean size), and by at most 0.22. VASP, on the same structures and where it found the same total moments, changed 26 cases' energies by 0.035 eV on average (1.3% of their mean size), and by at most 0.18. A finer k-mesh changed 24 cases' energies by 0.007 eV on average (0.2% of their mean size), and by at most 0.08.", "With two or more ligands on the atom, one search alone can miss a far lower form. ", "Molecules and crystals passed our check of the changes between like cases, against measured or tabulated enthalpies, which include the vibrations that these energies lack. r²SCAN+rVV10's mean errors, with their shares of the enthalpies' mean size, were 0.17 eV (5%) for 19 sublimations of halides, 0.10 eV (9%) for 13 gaseous dimers and adducts, 0.31 eV (33%) for 9 gas reactions that each exchange two to four F for Cl (half of it from InF₃ alone) and 0.33 eV (35%) for 4 reactions that form gaseous acetylacetonates. In the first two groups its values mostly lie above the enthalpies. On r²SCAN+rVV10's structures the four shares were 4, 8, 50 and 52% in HSE06-D3(BJ); 11, 10, 39 and 46% in rev-vdW-DF2; 43, 42, 41 and 53% in RPBE; 4, 5, 35 and 24% in ωB97M-V.", "Energies are electronic ones, extrapolated to no smearing, with no zero-point, thermal or entropy terms and no spin–orbit coupling. They hold for this slab and coverage, and the slab's size wasn't varied for this case.", "These are differences between minima. No barrier was calculated, nor any decomposition of the ligands, and each gas is the one written molecule, though some would condense or form larger ones."], "values": [{"quantity": "energy to take up the last ligand", "definition": "[the starting surface] + pyridine → [the surface with 1 py on its Zr atom]", "eV": {"r²SCAN+rVV10": -1.63, "HSE06-D3(BJ)": -1.87, "rev-vdW-DF2": -1.77, "RPBE": -1.71, "ωB97M-V": -1.64}, "agreement": "The 4 methods with dispersion agree on the sign, and span 0.24 eV, or 15% of r²SCAN+rVV10's value. RPBE, without dispersion, has the same sign as r²SCAN+rVV10."}, {"quantity": "energy for the atom to leave with its ligands", "definition": "[the surface with 1 py on its Zr atom] → [the surface without its Zr atom and 4 F] + ZrF₄(py)", "eV": {"r²SCAN+rVV10": 2.6, "HSE06-D3(BJ)": 2.35, "rev-vdW-DF2": 1.98, "RPBE": 0.2, "ωB97M-V": 2.63}, "agreement": "The 4 methods with dispersion agree on the sign, and span 0.65 eV, or 25% of r²SCAN+rVV10's value. RPBE, without dispersion, has the same sign as r²SCAN+rVV10."}, {"quantity": "energy for the atom to leave as its plain halide", "definition": "[the starting surface] → [the surface without its Zr atom and 4 F] + ZrF₄", "eV": {"r²SCAN+rVV10": 2.1, "HSE06-D3(BJ)": 1.54, "rev-vdW-DF2": 1.21, "RPBE": -0.87, "ωB97M-V": 2.12}, "agreement": "The 4 methods with dispersion agree on the sign, and span 0.91 eV, or 43% of r²SCAN+rVV10's value. RPBE, without dispersion, has the opposite sign to r²SCAN+rVV10."}, {"quantity": "energy of the whole removal from this site", "definition": "[the starting surface] + pyridine → [the surface without its Zr atom and 4 F] + ZrF₄(py)", "eV": {"r²SCAN+rVV10": 0.97, "HSE06-D3(BJ)": 0.47, "rev-vdW-DF2": 0.21, "RPBE": -1.51, "ωB97M-V": 0.99}, "agreement": "The 4 methods with dispersion agree on the sign, and span 0.78 eV, or 80% of r²SCAN+rVV10's value. RPBE, without dispersion, has the opposite sign to r²SCAN+rVV10."}, {"quantity": "energy of the whole removal from the bulk crystal", "definition": "[one Zr atom's share of the bulk crystal] + pyridine → ZrF₄(py)", "eV": {"r²SCAN+rVV10": 1.46, "HSE06-D3(BJ)": 1.22, "rev-vdW-DF2": 0.89, "RPBE": -0.27, "ωB97M-V": 1.5}, "agreement": "The 4 methods with dispersion agree on the sign, and span 0.61 eV, or 42% of r²SCAN+rVV10's value. RPBE, without dispersion, has the opposite sign to r²SCAN+rVV10."}], "notes": ["HSE06-D3(BJ), rev-vdW-DF2 and above all RPBE put the prepared surface below the rebuilt one, which shifts their values wherever only one side is rebuilt.", "With 1 py, 1 of the surface's own F has gone to a new site, and that state's energy includes this, on which the methods can differ much."], "states": {"about": "All of these are r²SCAN+rVV10's, unless a key names another method. An atom's number is its place in the cell, and a bonded neighbour is any atom within about 1.3 times the sum of the covalent radii. A slab's gap and edges are those of the whole thin slab at its k-points, surface states and underside included, so they aren't the material's own. Where a molecule has no bound empty level, its LUMO is a state of its box. The dipole is the whole cell's, and is positive where its positive end is on top. Numbers differ from state to state. Positions are those of the reacting atom, its ligands and their bonded neighbours, or of the atoms around a vacancy, with the vacuum along +z.", "each": [{"state": "the starting surface", "formula": "Zr₃₃F₁₃₂", "other_starts_relaxed_by_dft_lie_higher_by_eV": [0.06], "bonded_neighbours_Å": {"Zr161": "F164 1.88, F146 2.00, F165 2.04, F162 2.07, F141 2.07, F163 2.08"}, "bonds_that_tie_it_to_the_surface_Å": {"Zr161": [2.0, 2.04, 2.07, 2.07, 2.08]}, "bader_charges_e": {"Zr161": 2.88}, "gap_eV": {"r²SCAN+rVV10": 5.35, "HSE06-D3(BJ)": 6.89}, "band_edges_from_the_vacuum_eV": {"r²SCAN+rVV10": {"highest_filled": -10.2, "lowest_empty": -4.84}, "HSE06-D3(BJ)": {"highest_filled": -11.37, "lowest_empty": -4.48}}, "dipole_e_Å": 0.36, "positions_Å": "F141 9.02 8.54 17.37; F146 10.94 7.50 18.76; Zr161 9.47 8.69 19.39; F162 7.69 9.72 19.18; F163 10.50 10.39 18.79; F164 9.75 8.88 21.24; F165 8.31 7.00 19.41"}, {"state": "the surface with 1 py on its Zr atom", "formula": "Zr₃₃C₅H₅NF₁₃₂", "other_starts_relaxed_by_dft_lie_higher_by_eV": [0.0, 0.06, 0.07], "bonded_neighbours_Å": {"Zr161": "F164 1.89, F149 1.90, F162 2.07, F165 2.08, F141 2.22, N166 2.30"}, "bonds_that_tie_it_to_the_surface_Å": {"Zr161": [2.07, 2.08, 2.22]}, "ligands'_bonds_to_metal_atoms_Å": ["py: N166–Zr161 2.30"], "rise_from_its_starting_place_Å": 0.79, "bader_charges_e": {"Zr161": 2.82, "N166": -1.38, "sum over the ligands": 0.17}, "gap_eV": {"r²SCAN+rVV10": 3.44, "HSE06-D3(BJ)": 4.22}, "band_edges_from_the_vacuum_eV": {"r²SCAN+rVV10": {"highest_filled": -7.76, "lowest_empty": -4.33}, "HSE06-D3(BJ)": {"highest_filled": -8.2, "lowest_empty": -3.98}}, "dipole_e_Å": 0.8, "positions_Å": "F141 7.44 9.90 19.22; F149 7.86 8.72 21.54; Zr161 9.17 8.90 20.18; F162 10.00 9.79 18.51; F164 10.63 8.08 21.07; F165 8.58 7.29 19.00; N166 9.89 10.88 21.09; C167 11.14 11.00 21.59; C168 11.69 12.23 21.89; C169 10.95 13.38 21.65; C170 9.67 13.26 21.15; C171 9.17 12.00 20.88; H172 11.69 10.08 21.72; H173 12.70 12.27 22.28; H174 11.38 14.36 21.85; H175 9.05 14.13 20.95; H176 8.18 11.87 20.47"}, {"state": "pyridine", "formula": "C₅H₅N", "bader_charges_e": {"N1": -1.24}}, {"state": "the surface without its Zr atom and 4 F", "formula": "Zr₃₂F₁₂₈", "other_starts_relaxed_by_dft_lie_higher_by_eV": [0.28], "bonded_neighbours_Å": {"F141": "Zr21 1.88", "F160": "Zr23 1.87", "Zr21": "F141 1.88, F142 1.91, F114 2.12, F111 2.14, F127 2.17, F110 2.21, F128 2.25", "Zr30": "F147 1.87, F128 2.02, F117 2.04, F134 2.04, F139 2.05, F109 2.12", "Zr26": "F148 1.87, F118 2.07, F122 2.08, F120 2.08, F125 2.10, F126 2.15, F121 2.20", "Zr22": "8 F at 2.07 to 2.14"}, "gap_eV": {"r²SCAN+rVV10": 5.56, "HSE06-D3(BJ)": 7.06}, "dipole_e_Å": 0.02, "positions_Å": "Zr21 5.99 9.62 17.95; Zr22 8.85 8.41 15.14; Zr26 12.36 7.21 17.04; Zr30 7.30 5.73 17.91; F141 6.92 10.15 19.50; F160 11.33 11.30 18.92"}, {"state": "ZrF₄(py)", "formula": "ZrC₅H₅NF₄", "bonded_neighbours_Å": {"Zr1": "F2 1.91, F4 1.92, F3 1.93, F5 1.93, N6 2.44"}, "bader_charges_e": {"Zr1": 2.76, "F2": -0.71, "F3": -0.72, "F4": -0.71, "F5": -0.72, "N6": -1.34}, "homo_lumo_gap_eV": {"r²SCAN+rVV10": 4.95, "HSE06-D3(BJ)": 5.73}, "positions_Å": "Zr1 10.26 7.62 7.49; F2 8.99 8.50 6.35; F3 11.66 8.75 8.16; F4 11.28 6.62 6.21; F5 9.56 6.15 8.51; N6 9.06 8.83 9.24; C7 7.98 8.29 9.82; C8 7.20 8.99 10.73; C9 7.56 10.29 11.06; C10 8.68 10.84 10.46; C11 9.40 10.08 9.56; H12 7.75 7.27 9.55; H13 6.34 8.51 11.18; H14 6.97 10.86 11.77; H15 9.00 11.85 10.69; H16 10.29 10.46 9.08"}, {"state": "ZrF₄", "formula": "ZrF₄", "bonded_neighbours_Å": {"Zr1": "F5 1.90, F3 1.90, F2 1.90, F4 1.90"}, "bader_charges_e": {"Zr1": 2.75, "F5": -0.69}}]}, "run_times": ["r²SCAN+rVV10 relaxation in our DFT code, with the learned potential PET-MAD choosing the steps, 10 runs (160 to 176 atoms): 61 to 460 s each on 16 vCPUs (AMD EPYC, AMD EPYC 9755, Intel Xeon).", "r²SCAN+rVV10 single point in our DFT code, with a search for lower electronic states, 10 runs (160 to 176 atoms): 142 to 1,042 s each on 16 vCPUs (AMD EPYC, AMD EPYC 9755, Intel Xeon, Intel Xeon Platinum 8488C).", "search for low forms with the learned potential PET-MAD and D3(BJ), 5 runs (160 to 176 atoms): 2,609 to 5,194 s each on 16 vCPUs (AMD EPYC, Intel Xeon).", "search for low forms with the learned potential PET-MAD and D3(BJ) (165 atoms): 3,458 s on 32 vCPUs (AMD EPYC).", "rev-vdW-DF2 single point in our DFT code, with a search for lower electronic states, 4 runs (160 to 176 atoms): 96 to 298 s each on 16 vCPUs (AMD EPYC, AMD EPYC 9755, Intel Xeon).", "RPBE single point in our DFT code, with a search for lower electronic states, 4 runs (160 to 176 atoms): 65 to 146 s each on 16 vCPUs (AMD EPYC, AMD EPYC 9755).", "HSE06-D3(BJ) single point in our DFT code, with a search for lower electronic states (165 atoms): 23 s on one H100.", "ωB97M-V single point in our DFT code, with a search for lower electronic states, 2 runs (165 to 176 atoms): 79 to 88 s each on one H100.", "HSE06-D3(BJ) single point in our DFT code, with a search for lower electronic states (176 atoms): 1,926 s on 16 vCPUs (Intel Xeon).", "a run of our DFT code that needed more memory (176 atoms): 1,387 s on 16 vCPUs (AMD EPYC).", "search for a molecule's low forms with the learned potential OrbMol-v2, 3 runs (5 to 16 atoms): 13 to 56 s each on 8 vCPUs (AMD EPYC, Intel Xeon).", "r²SCAN+rVV10 relaxation of a molecule in our DFT code, with the learned potential OrbMol-v2 choosing the steps, 3 runs (5 to 16 atoms): 17 to 208 s each on 16 vCPUs (AMD EPYC).", "r²SCAN+rVV10 single point of a molecule in our DFT code, with a search for lower electronic states, 2 runs (5 to 11 atoms): 44 to 74 s each on 8 vCPUs (AMD EPYC).", "rev-vdW-DF2 single point of a molecule in our DFT code, with a search for lower electronic states, 2 runs (5 to 11 atoms): 20 to 30 s each on 8 vCPUs (AMD EPYC).", "RPBE single point of a molecule in our DFT code, with a search for lower electronic states, 2 runs (5 to 11 atoms): 12 to 16 s each on 8 vCPUs (AMD EPYC).", "HSE06-D3(BJ) single point of a molecule in our DFT code, with a search for lower electronic states (11 atoms): 37 s on 8 vCPUs (AMD EPYC).", "ωB97M-V single point of a molecule in our DFT code, with a search for lower electronic states (11 atoms): 92 s on 8 vCPUs (AMD EPYC).", "HSE06-D3(BJ) single point in our DFT code, with a search for lower electronic states, 2 runs (160 atoms): 21 to 22 s each on one H200.", "ωB97M-V single point in our DFT code, with a search for lower electronic states, 2 runs (160 atoms): 59 to 61 s each on one H200.", "r²SCAN+rVV10 single point of a molecule in our DFT code, with a search for lower electronic states (16 atoms): 63 s on 16 vCPUs (AMD EPYC).", "rev-vdW-DF2 single point of a molecule in our DFT code, with a search for lower electronic states (16 atoms): 104 s on 16 vCPUs (Intel Xeon).", "RPBE single point of a molecule in our DFT code, with a search for lower electronic states (16 atoms): 31 s on 16 vCPUs (Intel Xeon).", "HSE06-D3(BJ) single point of a molecule in our DFT code, with a search for lower electronic states (16 atoms): 50 s on 16 vCPUs (AMD EPYC).", "ωB97M-V single point of a molecule in our DFT code, with a search for lower electronic states (16 atoms): 331 s on 16 vCPUs (Intel Xeon).", "HSE06-D3(BJ) single point of a molecule in our DFT code, with a search for lower electronic states (5 atoms): 12 s on one H200.", "ωB97M-V single point of a molecule in our DFT code, with a search for lower electronic states (5 atoms): 14 s on one H200.", "r²SCAN+rVV10 single point of the bulk crystal in our DFT code, with a search for lower electronic states (30 atoms): 18 s on 16 vCPUs (AMD EPYC).", "rev-vdW-DF2 single point of the bulk crystal in our DFT code, with a search for lower electronic states (30 atoms): 11 s on 16 vCPUs (AMD EPYC).", "RPBE single point of the bulk crystal in our DFT code, with a search for lower electronic states (30 atoms): 10 s on 16 vCPUs (AMD EPYC).", "HSE06-D3(BJ) single point of the bulk crystal in our DFT code, with a search for lower electronic states (30 atoms): 23 s on one H200.", "ωB97M-V single point of the bulk crystal in our DFT code, with a search for lower electronic states (30 atoms): 36 s on one H200."]}